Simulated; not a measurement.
{"formula": "InV(PO4)2", "space_group": "C2/m", "property": "relaxed structure and formation energy", "method": {"name": "r²SCAN+U (U = 1 eV on V)", "program": "dft", "known_error": "On oxides and halides with a U in our tests, it missed measured formation enthalpies by 0.03 eV per atom and volumes by 1% on average. Its competing phases and elements may have used any of our builds. Put on one zero, their energies agreed within 0.13 meV per atom in nine of ten, but about one magnetic run in fifty ended in another state."}, "notes": ["A learned potential took the relaxation's first steps, and DFT finished it. No distortion of lower symmetry was looked for, except any that an order of spins or orbitals brings, so the crystal may be unstable against one.", "The hull is built from a list of measured and predicted phases of these elements, in the same method. Most of those were relaxed by a learned potential and then loosely by DFT, which in a few left the potential's cell as it was.", "The energies of the metals with a U, and of O₂, F₂ and Cl₂, each have a shift that is fitted to measured formation enthalpies.", "A label such as O1 counts that element's sites, in the structure's order.", "Through its 6 O, In shares edges with 2 V, and corners with 6 P. Through its 6 O, V shares edges with 2 In, and corners with 6 P. Through its 4 O, P shares corners with 3 In and 3 V.", "Our list of phases has no other structure of this formula, so none was compared.", "Its gap is called direct or indirect in the zone of the magnetic cell, which is twice as large as the crystal's primitive cell and folds its bands.", "In our tests on oxides, the gap in r²SCAN with a U missed measured ones by 0.5 eV on average, and was about as often too wide as too narrow.", "r²SCAN+U can choose the wrong magnetic order, or give one to a crystal that really has none."], "caution": "Some of these results are doubtful; see the notes after them.", "structure": {"cell": {"a": 7.902, "b": 5.276, "c": 6.592, "beta": 89.67}, "sites": [["In", "2a", 0, 0, 0], ["V", "2c", 0, 0, 0.5], ["P", "4i", 0.3521, 0, 0.2575], ["O", "4i", 0.2394, 0, 0.4448], ["O", "4i", 0.2598, 0, 0.0565], ["O", "8j", 0.0338, 0.2578, 0.736]], "relaxed_in": "r²SCAN+U (U = 1 eV on V)", "before_relaxation": {"source": "a guess, made by putting other elements into another crystal's structure, and relaxing or resizing it with learned potentials", "space_group": "C2/m", "cell": {"a": 7.925, "b": 5.24, "c": 6.612, "beta": 90.01}, "sites": [["In", "2a", 0, 0, 0], ["V", "2c", 0, 0, 0.5], ["P", "4i", 0.3509, 0, 0.2572], ["O", "4i", 0.2375, 0, 0.4415], ["O", "4i", 0.2598, 0, 0.0562], ["O", "8j", 0.0352, 0.2576, 0.7353]]}}, "values": {"formation_energy_eV_per_atom": -2.465, "energy_above_hull_meV_per_atom": 0, "band_gap_eV": 1.73, "gap_is_direct": true, "least_direct_gap_eV": 1.73, "density_g_per_cm3": 4.3, "volume_Å3_per_atom": 11.45, "magnetic_order": "antiferromagnetic", "kind_of_order_is_decided_in_this_method": true, "net_moment_μB_per_formula_unit": 0.0, "dimensions_of_bonding": 3, "is_polar": false, "nearest_neighbours_Å": {"P–O": 1.52, "V–O": 1.92, "In–O": 2.09}, "neighbours": {"In": "6 O (2 at 2.09 and 4 at 2.22 Å) [InO₆ octahedron, angles 75 to 105°]", "V": "6 O (2 at 1.92 and 4 at 2.08 Å) [VO₆ octahedron, angles 81 to 99°]", "P": "4 O (2 at 1.52 and 2 at 1.56 Å)", "O1": "1 P at 1.52 Å and 1 V at 1.92 Å (P–O–V 136°)", "O2": "1 P at 1.52 Å and 1 In at 2.09 Å (P–O–In 129°)", "O3": "1 P at 1.56 Å, 1 V at 2.08 Å and 1 In at 2.22 Å"}, "shortest_distances_of_other_pairs_Å": {"In–V": 3.3}, "lowest_mixture_of_other_formulas": [{"formula": "InPO4", "space_group": "Cmcm", "share_of_atoms": 0.5, "formation_energy_eV_per_atom": -2.352, "structure_is_from": "the Materials Project"}, {"formula": "VPO4", "space_group": "Cmcm", "share_of_atoms": 0.5, "formation_energy_eV_per_atom": -2.574, "structure_is_from": "the Materials Project"}], "energy_above_that_mixture_meV_per_atom": -2}, "notes_on_the_results": {"notes": ["The formation energy is relative to tetragonal In, V's fitted energy, black P (measured enthalpies usually start from red P or else from white P, which lies higher) and O₂'s fitted energy.", "The relaxed crystal is itself among the listed phases, one built by analogy with a form of CaVP₂O₈.", "Occupations of the d shells' natural orbitals, out of 1 for each spin, with U = 1 eV on V: V, majority 0.99 × 2, 0.24, 0.19, 0.15 and minority 0.21, 0.17, 0.10, 0.07, 0.04.", "The electrons with a U may settle in several states, and this is the lowest that a search found in this cell."]}, "run_times": {"relaxation_and_ground_state": ["The learned potential PET-OMat, first guess at the structure, which DFT may not use (12 atoms): 10 s on 4 vCPUs (Intel Xeon).", "r²SCAN+U single point, 10 runs: from 8 s (12 atoms, 48 k-points, light settings) to 20 s (24 atoms, 24 k-points, spin-polarised, light settings) on 4 vCPUs (AMD EPYC), summing to 2.3 min.", "r²SCAN+U single point, 7 runs (spin-polarised): from 6 s (24 atoms, 24 k-points, light settings) to 34 s (24 atoms, 144 k-points) on 16 vCPUs (AMD EPYC), summing to 92 s.", "r²SCAN+U search for the lowest filling of the orbitals, 2 runs (spin-polarised, light settings): 18 s (24 atoms, 12 k-points) and 22 s (12 atoms, 18 k-points) on 4 vCPUs (AMD EPYC).", "r²SCAN+U relaxation (12 atoms, 60 k-points, spin-polarised, 7 steps): 12 s on 16 vCPUs (AMD EPYC).", "r²SCAN+U single point with band energies, 2 runs (24 atoms, 144 k-points, spin-polarised): 45 s (bands at 171 k-points) and 47 s (bands at 60 k-points) on 16 vCPUs (AMD EPYC).", "Together these used 65 vCPU-minutes."]}}